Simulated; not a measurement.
{"molecule": "Ti(NEt2)4", "what": "The cross section and rate for the ionisation of tetrakis(diethylamido)titanium by electrons, with its polarisability, in the gas", "formula": "C16H40N4Ti", "ligands": {"NEt2": "diethylamido"}, "about": "Each species is calculated as one molecule in vacuum, in its lowest form found. Molecules are chosen to fill series, and some have never been made.", "series": ["The ions of M(NEt2)4, in the gas", "The ions of TiX4, in the gas", "The ions of TiCl₄₋ₙ(NEt2)ₙ, in the gas", "The ions of Ti(NEt2)ₙ, in the gas"], "method": {"structure": "The lowest form found of the neutral, a singlet, from starts that the learned potential OrbMol-v2 proposed. It was relaxed in ωB97X-D3(BJ), in PySCF.", "cross_section": "The binary-encounter-Bethe (BEB) model of Kim and Rudd (Phys. Rev. A 50, 3954), a formula with no fitted constant, on the binding and kinetic energies of Hartree–Fock orbitals from PySCF 2.15.1. Those are in def2-TZVP. The level with the largest share (98%) of the orbital that ωB97X-D3(BJ)'s ion lacks is moved to ωB97M-V's vertical ionisation energy, as is any that lies above that, and the others keep Hartree–Fock's energies, which are often too deep. The rates depend strongly on those levels, so they're rougher than the peak. It's the total over all the ions that a collision gives, but leaves out excitation followed by autoionisation. Orbitals of like energies are listed together. Atoms beyond Ne have that basis uncontracted, and SBKJC core potentials, after Huo and Kim (Chem. Phys. Lett. 319, 576). Ionisation from those cores is left out.", "on_G₀W₀'s_levels": "The same sum, on ωB97X-D3(BJ)'s orbitals in that basis, with their binding energies from PySCF's G₀W₀ (density-fitted, by analytic continuation), and with no level moved. Each estimates a band of the photoelectron spectrum, without spin–orbit coupling, though beyond about 20 eV a real band often breaks up into satellites. Levels that DFT puts deeper than 40 eV only keep DFT's energies, and are marked so. A level's make-up is Löwdin's, in the free atoms' orbitals.", "dipole_and_polarisability": "ωB97M-V without its VV10 term, in PySCF, with all electrons in x2c-TZVPPall and diffuse functions. The polarisability is the electronic part alone, from the dipole in small static fields."}, "checks_against_measurements": ["On 1 measured peak cross section of a transition metal's compound, BEB on Hartree–Fock's levels is off by 0.30 Å² (2.0%), but that is too few to judge. BEB on G₀W₀'s levels is off by 9.7%.", "The rates, and the cross sections away from the peak, aren't checked.", "On 23 measured first photoelectron bands of transition metals' compounds (mostly closed shells), G₀W₀ is off by a mean of 0.25 eV (2.6%) and at most 0.7 eV, which passes the limit of 5% that was set beforehand. Their deeper levels aren't checked.", "On 16 measured polarisabilities (of hydrides, halides, three metallocenes and OsO4), ωB97M-V is off by a mean of 0.31 Å³ (3.6%), which passes the limit of 6% that was set beforehand, as do its trends. It had no case like this one, so this counts as unchecked."], "vertical_ionisation_energy_eV": {"ωB97M-V": 7.18, "PBE0-D3(BJ)": 6.78, "r²SCAN-D4": 6.49, "B2GP-PLYP-D3(BJ)": 7.07}, "Hartree–Fock_orbitals_[binding_eV,kinetic_eV,electrons]": [[8.7, 44.1, 4, "moved to the ionisation energy"], [9.5, 43.4, 4], [11.7, 42.6, 6], [12.1, 43.5, 2], [12.8, 34.1, 8], [13.2, 32.3, 4], [13.5, 32.1, 6], [13.8, 29.1, 6], [14.1, 29.9, 6], [14.4, 30.4, 4], [15.1, 32.6, 6], [15.3, 30.0, 12], [15.6, 28.5, 2], [16.5, 28.5, 2], [17.0, 28.1, 8], [17.5, 26.3, 6], [18.0, 25.1, 2], [20.7, 37.7, 6], [21.1, 36.8, 2], [22.7, 36.0, 2], [23.2, 34.8, 6], [25.9, 39.1, 8], [27.6, 36.2, 8], [31.9, 45.6, 8], [51.3, 66.1, 6], [81.7, 37.6, 2], [305.5, 435.9, 32], [422.0, 601.9, 8]], "BEB_cross_section_Å²": {"8 eV": 0.379, "10 eV": 1.45, "12 eV": 2.85, "15 eV": 7.02, "20 eV": 18.7, "30 eV": 36.5, "50 eV": 51.8, "70 eV": 55.4, "100 eV": 54.2, "200 eV": 43.2, "500 eV": 25.4, "1000 eV": 15.4}, "its_peak": {"eV": 76, "Å²": 55.5}, "BEB_rate_coefficient_for_Maxwellian_electrons_m³_per_s": {"kT = 2 eV": {"value": 1.9e-15, "with_the_methods'_highest_and_lowest_ionisation_energies": [1.9e-15, 2.8e-15]}, "kT = 3 eV": {"value": 1.2e-14, "with_the_methods'_highest_and_lowest_ionisation_energies": [1.2e-14, 1.5e-14]}, "kT = 5 eV": {"value": 7.1e-14, "with_the_methods'_highest_and_lowest_ionisation_energies": [7.1e-14, 7.8e-14]}, "kT = 10 eV": {"value": 3.7e-13, "with_the_methods'_highest_and_lowest_ionisation_energies": [3.7e-13, 3.9e-13]}}, "on_G₀W₀'s_levels": {"G₀W₀_levels_[binding_eV,kinetic_eV,electrons,make-up]": [[7.4, 46.0, 4, "72% N 2p"], [8.2, 46.7, 4, "60% N 2p"], [10.2, 42.3, 2, "35% N 2p, 30% C 2p"], [10.3, 47.9, 4, "34% N 2p, 28% C 2p"], [10.6, 47.8, 2, "33% N 2p, 26% C 2p"], [11.8, 34.8, 6, "53% C 2p, 35% H 1s"], [12.1, 32.8, 4, "53% C 2p, 38% H 1s"], [12.4, 33.8, 6, "59% C 2p, 30% H 1s"], [12.8, 30.2, 8, "51% C 2p, 41% H 1s"], [13.1, 30.9, 8, "58% C 2p, 32% H 1s"], [13.3, 30.4, 2, "61% C 2p, 30% H 1s"], [13.8, 32.7, 6, "64% C 2p"], [14.0, 31.4, 10, "61% C 2p, 24% H 1s"], [14.3, 29.6, 4, "62% C 2p, 26% H 1s"], [15.0, 28.7, 2, "60% C 2p, 23% H 1s"], [15.4, 28.7, 8, "58% C 2p, 22% H 1s"], [15.9, 26.6, 6, "57% C 2p, 23% H 1s"], [16.3, 25.1, 2, "56% C 2p, 23% H 1s"], [18.3, 38.4, 6, "32% H 1s, 32% C 2p"], [18.5, 37.5, 2, "31% C 2p, 29% H 1s"], [20.0, 37.1, 2, "37% C 2s, 33% H 1s"], [20.5, 35.8, 6, "36% C 2s, 31% H 1s"], [22.5, 40.3, 8, "41% C 2s, 27% H 1s"], [23.9, 37.2, 8, "58% C 2s, 26% H 1s"], [26.7, 45.9, 8, "37% N 2s, 32% C 2s"], [43.6, 64.8, 6, "97% Ti 3p", "DFT's"], [68.8, 36.9, 2, "95% Ti 3s", "DFT's"], [279.5, 435.5, 32, "99% C 1s", "DFT's"], [391.0, 601.4, 8, "100% N 1s", "DFT's"]], "BEB_cross_section_Å²": {"8 eV": 0.234, "10 eV": 1.72, "12 eV": 3.81, "15 eV": 10.5, "20 eV": 24.7, "30 eV": 45.0, "50 eV": 61.1, "70 eV": 64.3, "100 eV": 62.2, "200 eV": 49.0, "500 eV": 28.6, "1000 eV": 17.3}, "its_peak": {"eV": 72, "Å²": 64.3}, "BEB_rate_coefficient_for_Maxwellian_electrons_m³_per_s": {"kT = 2 eV": 2.5e-15, "kT = 3 eV": 1.6e-14, "kT = 5 eV": 9.4e-14, "kT = 10 eV": 4.6e-13}, "agreement": "Its first level, at 7.39 eV, is 3% above ωB97M-V's vertical ionisation energy. Its peak is 16% above that on Hartree–Fock's levels, and its rate at kT = 3 eV is 33% above theirs."}, "in_ωB97M-V": {"dipole_moment_D": 0.36, "mean_polarisability_Å³": 41.0}, "atoms_in_ωB97X-D3(BJ)_Å": "Ti 0.000 0.000 0.000; C 2.224 0.911 2.084; C 1.493 -0.339 2.566; N 0.370 -0.735 1.726; C -0.384 -1.846 2.298; C -1.333 -1.432 3.426; H 2.642 0.768 1.077; H 1.550 1.778 2.044; H 3.052 1.150 2.769; H 2.217 -1.178 2.643; H 1.139 -0.155 3.598; H 0.319 -2.617 2.673; H -0.965 -2.330 1.498; H -1.875 -2.305 3.826; H -0.792 -0.964 4.263; H -2.075 -0.705 3.060; C 3.445 -1.618 -0.631; C 2.063 -1.407 -1.251; N 1.530 -0.056 -1.118; C 2.249 1.005 -1.796; C 2.149 0.941 -3.321; H 3.428 -1.380 0.443; H 4.211 -0.989 -1.110; H 3.762 -2.668 -0.746; H 2.083 -1.717 -2.314; H 1.355 -2.100 -0.762; H 3.316 1.011 -1.498; H 1.840 1.964 -1.445; H 1.093 0.963 -3.638; H 2.601 0.020 -3.720; H 2.669 1.795 -3.784; C -3.755 -0.254 -0.947; C -2.659 -0.978 -0.166; N -1.364 -1.029 -0.832; C -1.301 -1.808 -2.057; C -1.390 -3.319 -1.830; H -3.440 0.773 -1.185; H -4.684 -0.204 -0.356; H -3.993 -0.766 -1.892; H -3.003 -1.998 0.098; H -2.522 -0.463 0.801; H -0.351 -1.571 -2.560; H -2.097 -1.496 -2.760; H -1.302 -3.865 -2.784; H -2.349 -3.606 -1.371; H -0.583 -3.657 -1.162; C -0.322 3.847 -1.084; C -0.958 2.460 -0.976; N -0.657 1.762 0.267; C -1.089 2.408 1.495; C -2.595 2.662 1.578; H -0.755 4.546 -0.352; H 0.762 3.799 -0.898; H -0.485 4.274 -2.087; H -0.599 1.833 -1.814; H -2.050 2.553 -1.134; H -0.553 3.366 1.643; H -0.790 1.756 2.329; H -2.936 3.379 0.814; H -3.158 1.726 1.434; H -2.863 3.077 2.562", "run_times": ["ωB97X-D3(BJ) relaxations of a neutral species, with its vibrations, and its single points in four functionals and with spin–orbit coupling, and its ions at that structure, its Hartree–Fock orbitals and its dipole in small fields, in PySCF (61 atoms): 11,155 s on 32 vCPUs (AMD EPYC).", "ωB97X-D3(BJ) single points of a neutral and its cation, with the neutral's Hartree–Fock orbitals and G0W0 levels, in PySCF (61 atoms): 6,277 s on 60 vCPUs (AMD EPYC)."]}